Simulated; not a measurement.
{"formula": "CdCoP2O7", "space_group": "P1", "property": "refractive index and optical absorption", "method": {"name": "r²SCAN+U by independent particles, moved to HSE06's gap, without excitons, local fields, phonons or spin–orbit coupling", "program": "dft", "known_error": "We have no test on magnets, and in our tests on 54 other crystals with direct gaps over 1.2 eV, it missed the refractive index measured below the gap by 3% on average."}, "notes": ["In a magnet one shift for all transitions is crude, and those within an ion's own shell, which colour many such crystals, are missing.", "The onsets share the error of HSE06's gap. In our tests on 44 magnetic insulators of 3d metals, HSE06 missed the measured gap, mostly an edge of absorption, by 0.7 eV on average, and was usually too wide.", "The remaining notes are on the crystal's structure and ground state.", "In our tests on oxides, the gap in r²SCAN with a U missed measured ones by 0.5 eV on average, and was about as often too wide as too narrow.", "r²SCAN+U can choose the wrong magnetic order, or give one to a crystal that really has none.", "With a U, an order of the d orbitals can distort a crystal far more than it really does."], "caution": "Some of these results are doubtful; see the notes after them.", "values": {"refractive_index_at_long_wavelengths": 1.72, "electronic_permittivity": 2.97, "refractive_index_at_589_nm": 1.74, "refractive_index_at_589_nm_by_polarisation": {"at 20° from a": 1.72, "at 19° from c": 1.75, "at 24° from b": 1.75}, "birefringence_at_long_wavelengths": 0.029, "birefringence_at_589_nm": 0.031, "abbe_number": 61, "onset_of_direct_absorption_at_1_per_μm_eV": 5.47, "onset_above_band_gap_eV": 0.69, "onset_of_direct_absorption_at_10_per_μm_eV": 6.63, "direct_absorption_at_589_nm_per_μm": 0, "efficiency_of_an_ideal_solar_cell_0.5_μm_thick_by_direct_absorption_percent": 0.0}, "structure": {"cell": {"a": 4.541, "b": 5.408, "c": 5.429, "alpha": 104.21, "beta": 96.91, "gamma": 97.08}, "sites": [["Cd", "1a", 0, 0, 0], ["Co", "1a", 0.994, 0.6149, 0.3856], ["P", "1a", 0.4075, 0.5109, 0.9202], ["P", "1a", 0.5837, 0.0827, 0.4943], ["O", "1a", 0.2095, 0.4094, 0.0946], ["O", "1a", 0.2422, 0.6493, 0.7494], ["O", "1a", 0.288, 0.9333, 0.3361], ["O", "1a", 0.4941, 0.249, 0.754], ["O", "1a", 0.7045, 0.6681, 0.0683], ["O", "1a", 0.7504, 0.2552, 0.3574], ["O", "1a", 0.7809, 0.9077, 0.5947]], "relaxed_in": "r²SCAN+U (U = 2.3 eV on Co)", "starting_structure": "a calculated one from the Open Quantum Materials Database"}, "ground_state": {"method": "r²SCAN+U", "program": "dft", "energy_above_hull_meV_per_atom": 1, "magnetic_order": "antiferromagnetic"}, "notes_on_the_results": {"notes": ["Every transition is moved up by 1.05 eV, which makes the least direct gap 4.86 eV, as in HSE06. The band gap in HSE06 is 4.78 eV, and without phonons nothing is absorbed between the two.", "The transition across r²SCAN+U's least direct gap is forbidden or nearly so: its Kane energy 2|p|²/m is under 0.01 eV. No transition at that point up to 3.0 eV higher has a mean Kane energy of 1 eV.", "Direct absorption that is under 1 per μm, but can still matter in a thick piece, begins at the least direct gap of 4.86 eV.", "Some polarisation reaches 1 per μm at 4.88 eV, but from 5.12 to 5.42 eV none does, and only at 5.71 eV do they all. The first polarisation lies at 32° from a and the last perpendicular to the ab plane, 75° apart. In between, the strongest absorption falls back to 0.04 per μm, at 5.22 eV.", "Up to 12 eV, the mean ε₂, smoothed by 0.1 eV, has a peak of 3.4 at 11.0 eV.", "A weaker band lies below the main absorption, and the onset at 1 per μm may be either's.", "The remaining notes are on the crystal's structure and ground state.", "The crystal's structure is within 0.1 Å of space group C2.", "The crystal's relaxation began in space group C2 with 11 atoms in the primitive cell, and didn't keep that symmetry."]}, "run_times": {"this_property": ["HSE06 single point with band energies (22 atoms, 24 k-points, bands at 7 k-points, spin-polarised): 70 s on 16 vCPUs (AMD EPYC).", "r²SCAN+U single point with independent-particle optics (22 atoms, 168 k-points, 158 bands, k·p interpolation between the k-points, spin-polarised): 1.8 min on 16 vCPUs (AMD EPYC).", "r²SCAN+U single point with independent-particle optics (22 atoms, 168 k-points, 1 k-point for the optics, 46 empty bands, spin-polarised): 2.1 min on 16 vCPUs (AMD EPYC).", "Together these used 81 vCPU-minutes."]}}